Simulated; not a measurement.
{"formula": "LaCuZn3", "space_group": "Cmcm", "property": "orbital make-up of the electronic states", "method": {"name": "r²SCAN, with Löwdin's projections of the states", "program": "our DFT code", "known_error": "In our tests on 61 crystals, our DFT code and VASP agreed within 0.05 eV on a centre and 1 point on a share nine times in ten, but another choice of orbitals often changes a share by 10 to 60% of itself, and typically moves a centre by 0.1 eV, or by 0.3 for an early metal's d and 0.7 for a metal's p."}, "notes": ["Our DFT code projects the states on free atoms' orbitals, made orthogonal by Löwdin's method, and our own script averages over energy, so counts and shares are approximate.", "A shell's centre is the mean energy of the middle 80% of its filled states, over all its element's atoms, and its marks are the means around their 10% and 90% points. Its count includes its share of the bonds, so a formally empty shell has one too.", "In our tests against measurement (in arXiv:1505.05245 and arXiv:2007.11150), r²SCAN put the d states of Zn and Cd 1.6 to 3.2 eV too high.", "Energies are from the Fermi level, and states are counted down to −12 eV, or −17 for La 5d and Zn 3d. A shell may have gaps between its marks, so its centre is a mean and needn't be a level. Weight in a distant band can pull a mark far out, and the centre too.", "Densities of states are of both spins, and are converged to about 5%, except beside narrow peaks and in dips. Those at the Fermi level are averaged over about 0.1 eV, so beside a steep edge they take in its tail.", "The d shell of La is wide enough to take in part of the neighbours' states, so its weight in the filled states and at the Fermi level can be too high.", "The f shell of La is empty in the free atom, so its count is mixed in from other states, and its weight in the filled states and at the Fermi level depends much on the projection."], "caution": "Some of these results are doubtful; see the notes after them.", "structure": {"cell": {"a": 5.97, "b": 10.121, "c": 6.206}, "sites": [["La", "4c", 0, 0.2349, 0.25], ["Cu", "4c", 0, 0.6431, 0.25], ["Zn", "4c", 0, 0.884, 0.25], ["Zn", "8e", 0.2826, 0, 0]], "relaxed_in": "r²SCAN", "starting_structure": "a calculated one from the Alexandria database"}, "values": {"filled_shells": {"La 5d": {"electrons_per_atom": 2.7, "centre_eV": -2.06, "lower_mark_eV": -5.9, "upper_mark_eV": -0.2}, "La 4f": {"electrons_per_atom": 0.2, "centre_eV": -1.47, "lower_mark_eV": -4.7, "upper_mark_eV": -0.2}, "Cu 3d": {"electrons_per_atom": 9.8, "centre_eV": -3.19, "lower_mark_eV": -3.7, "upper_mark_eV": -2.6}, "Zn 3d": {"electrons_per_atom": 10.0, "centre_eV": -7.36, "lower_mark_eV": -7.8, "upper_mark_eV": -6.9}}, "states_at_the_fermi_level_per_eV_per_atom": 0.66, "mean_states_per_eV_per_atom_in_ranges_from_the_fermi_level": {"−1.5 to 0 eV": 0.49, "−0.3 to 0 eV": 0.62, "0 to 0.3 eV": 0.69, "0 to 1.5 eV": 0.47}, "shares_at_the_fermi_level_percent": {"La 5d": 44, "La 4f": 4, "Cu 3d": 3, "Zn 3d": 1, "the rest": 48}, "states_at_the_fermi_level_per_eV_per_atom_of_its_element": {"La 5d": 1.47, "La 4f": 0.12, "Cu 3d": 0.093, "Zn 3d": 0.01}}, "ground_state": {"method": "r²SCAN", "program": "our DFT code", "energy_above_hull_meV_per_atom": 39, "magnetic_order": "none"}, "notes_on_the_results": {"notes": ["Within 1.5 eV of the Fermi level the density of states, per eV and atom and averaged over about 0.1 eV, is highest (0.71) at +0.10 eV. It stays above half of that from −1.03 to +0.93 eV. Within 1.5 eV of the Fermi level it is lowest (0.30) at +1.40 eV.", "The rest of the states lies in shells that aren't named, such as most elements' outer s, or in no orbital, as between the atoms. At the Fermi level it is so large that the named shells are a poor description. Most metals' empty p shells aren't projected on, so their neighbours' counts and shares take in part of that weight."]}, "run_times": {"this_property": ["Our DFT code, r²SCAN single point with density of states (10 atoms, 294 k-points, 1,859-point k-mesh for the density of states): 30 s on 16 vCPUs (AMD EPYC)."]}}